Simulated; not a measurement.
{"formula": "K3AuBr2", "space_group": "I4/mmm", "property": "spin–orbit splittings at the band edges", "method": {"name": "r²SCAN with spin–orbit coupling", "program": "dft", "known_error": "In our tests on 11 semiconductors with no atom heavier than tellurium, r²SCAN's split-off energies were typically 5% under the measured ones (in Carrier and Wei, arXiv:cond-mat/0403409), while its gaps are usually too narrow, and its spin splittings have had only one test against measurement (Sakano et al., arXiv:1205.3005)."}, "notes": ["The bands, and so the gap, were made self-consistent with spin–orbit coupling, with no atom moved.", "The crystal has an inversion, which with time reversal keeps every level twofold, so no band's spins are split.", "Coordinates of k are in the reciprocal axes of the conventional cell.", "The remaining notes are on the crystal's structure and ground state.", "In our tests on compounds of Rh, Ir, Pd, Pt or Au with oxygen or a halogen, the gap in r²SCAN+rVV10 was typically 30 to 50% narrower than HSE06's, which may itself be too wide."], "values": {"r²SCAN_gap_without_the_coupling_eV": 3.35, "r²SCAN_gap_with_the_coupling_eV": 3.27, "valence_top_at": "zone-boundary point k = (0.5, 0, 0.5)", "conduction_bottom_at": "zone-boundary point k = (0.5, 0, 0.5)", "valence_spin_splitting_meV": 0, "valence_spin_splitting_coefficient_α_eV_Å": 0, "conduction_spin_splitting_meV": 0, "conduction_spin_splitting_coefficient_α_eV_Å": 0}, "structure": {"cell": {"a": 4.632, "c": 19.678}, "sites": [["K", "2a", 0, 0, 0], ["K", "4e", 0, 0, 0.3323], ["Au", "2b", 0, 0, 0.5], ["Br", "4e", 0, 0, 0.1663]], "relaxed_in": "r²SCAN+rVV10", "starting_structure": "a calculated one from the Alexandria database"}, "ground_state": {"method": "r²SCAN+rVV10", "program": "dft", "energy_above_hull_meV_per_atom": 49, "magnetic_order": "none"}, "notes_on_the_results": {"notes": ["Without the coupling, neither edge is a threefold level that lies clear of the other bands, so no split-off energy is given."]}, "run_times": {"this_property": ["r²SCAN single point, 2 runs (6 atoms): 6 s (75 k-points) and 13 s (243 k-points) on 4 vCPUs (Intel Xeon).", "r²SCAN single point with band energies, 3 runs (6 atoms, 75 k-points): from 9 s (bands at 28 k-points) to 14 s (bands at 21 k-points) on 4 vCPUs (Intel Xeon), summing to 37 s.", "r²SCAN+SOC single point with band energies (6 atoms, 75 k-points, with a search for the band edges over many further k-points): 5 s on 16 vCPUs (Intel Xeon).", "Together these used 5.1 vCPU-minutes."]}}